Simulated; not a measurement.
{"formula": "Sc3AgGa2", "space_group": "P-3m1", "property": "relaxed structure and formation energy", "method": {"name": "r²SCAN", "program": "dft", "known_error": "On alloys and other crystals with few anions or none in our tests, it missed measured formation enthalpies by 0.05 eV per atom and volumes by 1.5% on average. Its competing phases and elements may have used any of our builds. Put on one zero, their energies agreed within 0.13 meV per atom in nine of ten, but about one magnetic run in fifty ended in another state."}, "notes": ["A learned potential took the relaxation's first steps, and DFT finished it. No distortion of lower symmetry was looked for, except any that an order of spins or orbitals brings, so the crystal may be unstable against one.", "The hull is built from a list of measured and predicted phases of these elements, in the same method. Most of those were relaxed by a learned potential and then loosely by DFT, which in a few left the potential's cell as it was.", "In our tests the cohesive energies of 22 transition metals missed by 0.4 eV per atom on average, and a compound carries its elements' errors in proportion.", "The states at the Fermi level are averaged over about 0.1 eV.", "A label such as Sc1 counts that element's sites, in the structure's order.", "The formation energy is relative to hcp Sc (ferromagnetic in r²SCAN, unlike the real metal; the moments lower that metal by about 40 meV per Sc atom), fcc Ag and α-Ga.", "Our list of phases has no other structure of this formula, so none was compared."], "values": {"formation_energy_eV_per_atom": -0.54, "energy_above_hull_meV_per_atom": 28, "cohesive_energy_eV_per_atom": 3.98, "band_gap_eV": 0.0, "states_at_fermi_level_per_eV_per_atom": 0.61, "unenhanced_sommerfeld_coefficient_mJ_per_K2_per_mol_of_atoms": 1.44, "density_g_per_cm3": 5.52, "volume_Å3_per_atom": 19.18, "magnetic_order": "none", "dimensions_of_bonding": 3, "is_polar": false, "nearest_neighbours_Å": {"Sc–Ga": 2.85, "Sc–Ag": 2.88}, "neighbours": {"Sc1": "5 Ga (3 at 2.87, 1 at 2.88 and 1 at 2.97 Å), 3 Ag at 2.90 Å and 6 Sc (3 at 3.38 and 3 at 3.41 Å)", "Sc2": "1 Ag at 2.88 Å, 7 Ga (3 at 2.90, 1 at 2.96 and 3 at 2.98 Å) and 6 Sc (3 at 3.31 and 3 at 3.38 Å)", "Sc3": "4 Ga (1 at 2.85 and 3 at 2.91 Å), 4 Ag (3 at 2.97 and 1 at 3.00 Å) and 6 Sc (3 at 3.34 and 3 at 3.41 Å)", "Ag": "8 Sc at 2.88 to 3.00 Å and 6 Ga (3 at 3.26 and 3 at 3.44 Å)", "Ga1": "8 Sc (2 at 2.88 and 6 at 2.90 Å) [cube]", "Ga2": "8 Sc (6 at 2.91 and 2 at 2.97 Å) and 6 Ag at 3.44 Å", "Ga3": "8 Sc at 2.85 to 2.98 Å and 3 Ag at 3.26 Å"}, "shortest_distances_of_other_pairs_Å": {"Ga–Ga": 3.43}, "lowest_mixture_of_other_formulas": [{"formula": "Sc3Ga2", "space_group": "I4/mcm", "share_of_atoms": 0.417, "formation_energy_eV_per_atom": -0.643, "structure_is_from": "the Materials Project"}, {"formula": "ScGa", "space_group": "Cmcm", "share_of_atoms": 0.333, "formation_energy_eV_per_atom": -0.683, "structure_is_from": "the Materials Project"}, {"formula": "ScAg2", "space_group": "I4/mmm", "share_of_atoms": 0.25, "formation_energy_eV_per_atom": -0.292, "structure_is_from": "the Materials Project"}], "energy_above_that_mixture_meV_per_atom": 28}, "structure": {"cell": {"a": 4.766, "c": 11.696}, "sites": [["Sc", "2c", 0, 0, 0.2463], ["Sc", "2d", "1/3", "2/3", 0.0783], ["Sc", "2d", "1/3", "2/3", 0.581], ["Ag", "2d", "1/3", "2/3", 0.3242], ["Ga", "1a", 0, 0, 0], ["Ga", "1b", 0, 0, 0.5], ["Ga", "2d", "1/3", "2/3", 0.8248]], "relaxed_in": "r²SCAN", "before_relaxation": {"source": "a calculated one from the Alexandria database", "space_group": "P-3m1", "cell": {"a": 4.789, "c": 11.751}, "sites": [["Sc", "2c", 0, 0, 0.2455], ["Sc", "2d", "1/3", "2/3", 0.0786], ["Sc", "2d", "1/3", "2/3", 0.5817], ["Ag", "2d", "1/3", "2/3", 0.3257], ["Ga", "1a", 0, 0, 0], ["Ga", "1b", 0, 0, 0.5], ["Ga", "2d", "1/3", "2/3", 0.8257]]}}, "notes_on_the_results": {"notes": ["The relaxed crystal is itself among the listed phases, one from Alexandria.", "No lower state came from starting with parallel or opposed spins."]}, "run_times": {"relaxation_and_ground_state": ["The learned potential PET-MAD, first guess at the structure, which DFT may not use (12 atoms): 15 s on 4 vCPUs (AMD EPYC).", "r²SCAN single point, 10 runs (12 atoms): from 7 s (144 k-points, light settings) to 26 s (144 k-points, spin-polarised, light settings) on 4 vCPUs, summing to 2.1 min.", "r²SCAN single point (12 atoms, 540 k-points): 9 s on 16 vCPUs (AMD EPYC).", "r²SCAN relaxation (12 atoms, 243 k-points, 4 steps): 6 s on 16 vCPUs (AMD EPYC).", "r²SCAN single point with band energies (12 atoms, 243 k-points, bands at 139 k-points): 27 s on 4 vCPUs (AMD EPYC).", "Together these used 15 vCPU-minutes."]}}